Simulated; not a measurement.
{"formula": "Ag8GaAl2", "space_group": "C2/m", "property": "Bader charges", "method": {"name": "r²SCAN, with Bader's analysis of the density", "program": "our DFT code", "known_error": "In our tests on over 100 crystals, our DFT code's and VASP's mean charges of an element differed by 0.01 e in the median, and by about 0.3 e at most, in perchlorates, where our DFT code's match a calculation with all the electrons."}, "notes": ["Sites are numbered by element in the order of the structure's list, and are given only where an element's atoms differ by 0.05 e or more.", "A Bader charge is not an oxidation state: in a salt it's usually smaller, and in an alloy it also counts how the atoms share the space.", "Our own script averages the atoms' charges, and gives any maximum of the density on a bond between two like atoms of a non-metal or metalloid to those atoms.", "Electrons between the atoms, as in an electride, count as an atom's unless the density has a maximum there."], "structure": {"cell": {"a": 14.437, "b": 4.135, "c": 6.398, "beta": 105.91}, "sites": [["Ag", "4i", 0.0965, 0, 0.4564], ["Ag", "4i", 0.1796, 0, 0.92], ["Ag", "4i", 0.3556, 0, 0.7978], ["Ag", "4i", 0.4546, 0, 0.2671], ["Ga", "2a", 0, 0, 0], ["Al", "4i", 0.2776, 0, 0.3573]], "relaxed_in": "r²SCAN", "starting_structure": "a calculated one from the Alexandria database"}, "values": {"mean_charges_e": {"Ag": -0.29, "Ga": 0.26, "Al": 1.05}, "charges_of_unlike_sites_e": {"Ag1": -0.33, "Ag2": -0.28, "Ag3": -0.4, "Ag4": -0.17}, "mean_basin_volumes_Å3": {"Ag": 18.2, "Ga": 15.6, "Al": 11.4}}, "ground_state": {"method": "r²SCAN", "program": "our DFT code", "energy_above_hull_meV_per_atom": 38, "magnetic_order": "none"}, "run_times": {"this_property": ["Our DFT code, r²SCAN single point with Bader charges (11 atoms, 512 k-points): 20 s on 16 vCPUs (AMD EPYC)."]}}